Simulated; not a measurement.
{"series": "Reduction of Mo(V) with n × chloride, at a net charge of 0, to Mo(IV), with a proton for each electron", "what_changes": "the number of ligands, n", "about": "These values are gathered from the members' own records, and the series may have further members that aren't given here. A pair of members is compared in the methods that have both. The methods disagree on it if two put it in opposite orders, each by more than any stated margin, and it's otherwise too close to tell if one is within that margin. Signs are counted likewise. A percentage is null where the mean size is within the margin. Agreement between methods doesn't show that they're right.", "quantities": [{"quantity": "standard potential against the hydrogen electrode, in V, with 12 outer waters", "methods_and_checks": ["Single points in def2-TZVPD and SMD water, with any CCSD(T) in a local approximation (DLPNO) and near its basis limit, on B3LYP-D4's structures and vibrations of the lowest forms that a learned potential proposed, at 25 °C. Any CCSD(T) has ωB97M-V's outer waters. All methods share their arrangements, which scatter by about 6 kJ/mol a solute, so small differences between members may be chance. Against 76 potentials that were measured, or follow from measured constants, ωB97M-V's values with 12 outer waters were 0.20 V off on average (34% of their mean size), with a mean error of +0.12. The other methods' average misses were: PBE0-D3(BJ) 0.19, r²SCAN-D4 0.31, CCSD(T) 0.08 (on 12). Between like-charged cases that differ only in the ion or the ligand, the 104 changes were off by 35% of their measured mean size, and 96% of the 83 of 0.2 V or more had the right sign. Within one oxidation state, the 46 changes were off by 14% of their measured mean size, and 100% of the 35 of 0.2 V or more had the right sign. The check of ωB97M-V, whose marks were 0.3 V, 50% and 85%, was passed."], "members": [{"member": "n = 1", "note": "[MoOCl(OH)₂(H₂O)₂] + H⁺ + e⁻ ⇌ [MoCl(OH)₃(H₂O)₂].", "ωB97M-V": -0.05, "PBE0-D3(BJ)": -0.12, "r²SCAN-D4": -0.41}, {"member": "n = 2", "note": "[MoOCl₂(OH)(H₂O)₂] + H⁺ + e⁻ ⇌ [MoOCl₂(H₂O)₃].", "ωB97M-V": 0.23, "PBE0-D3(BJ)": -0.07, "r²SCAN-D4": -0.47}], "agreement": {"margin": 0.05, "all methods": {"on_each_member's_sign": {"agree": 0, "disagree": 1, "too_close_to_tell": 1}, "on_each_pair's_order": {"agree": 0, "disagree": 1}}, "PBE0-D3(BJ) against ωB97M-V": {"on_each_member's_sign": {"agree": 0, "disagree": 1, "too_close_to_tell": 1}, "on_each_pair's_order": {"agree": 0, "disagree": 0, "too_close_to_tell": 1}, "mean_difference": -0.185, "mean_absolute_difference_as_percent_of_the_mean_size": 132.1, "mean_absolute_difference_in_changes_between_members_as_percent_of_their_mean_size": 82.1}, "r²SCAN-D4 against ωB97M-V": {"on_each_member's_sign": {"agree": 0, "disagree": 1, "too_close_to_tell": 1}, "on_each_pair's_order": {"agree": 0, "disagree": 1}, "mean_difference": -0.53, "mean_absolute_difference_as_percent_of_the_mean_size": 378.6, "mean_absolute_difference_in_changes_between_members_as_percent_of_their_mean_size": 121.4}}}, {"quantity": "standard potential against the hydrogen electrode, in V, with no outer waters", "methods_and_checks": ["Single points in def2-TZVPD and SMD water, with any CCSD(T) in a local approximation (DLPNO) and near its basis limit, on B3LYP-D4's structures and vibrations of the lowest forms that a learned potential proposed, at 25 °C. Each species' form was chosen by ωB97M-V, allowing for outer waters, and so needn't be its lowest without them, or in another method. Against 76 potentials that were measured, or follow from measured constants, ωB97M-V's values with no outer waters were 0.47 V off on average (83% of their mean size), with a mean error of +0.43. The other methods' average misses were: PBE0-D3(BJ) 0.36, r²SCAN-D4 0.27, LC-ωPBE-D3(BJ) 0.44, CCSD(T) 0.29 (on 12). Between like-charged cases that differ only in the ion or the ligand, the 104 changes were off by 29% of their measured mean size, and 99% of the 83 of 0.2 V or more had the right sign. Within one oxidation state, the 46 changes were off by 18% of their measured mean size, and 100% of the 35 of 0.2 V or more had the right sign. The check of ωB97M-V, whose marks were 0.3 V, 50% and 85%, was missed."], "members": [{"member": "n = 1", "note": "[MoOCl(OH)₂(H₂O)₂] + H⁺ + e⁻ ⇌ [MoCl(OH)₃(H₂O)₂].", "ωB97M-V": -0.08, "PBE0-D3(BJ)": -0.17, "r²SCAN-D4": -0.44, "LC-ωPBE-D3(BJ)": -0.03}, {"member": "n = 2", "note": "[MoOCl₂(OH)(H₂O)₂] + H⁺ + e⁻ ⇌ [MoOCl₂(H₂O)₃].", "ωB97M-V": 0.09, "PBE0-D3(BJ)": -0.22, "r²SCAN-D4": -0.63, "LC-ωPBE-D3(BJ)": -0.05}], "agreement": {"margin": 0.05, "all methods": {"on_each_member's_sign": {"agree": 0, "disagree": 1, "too_close_to_tell": 1}, "on_each_pair's_order": {"agree": 0, "disagree": 1}}, "PBE0-D3(BJ) against ωB97M-V": {"on_each_member's_sign": {"agree": 1, "disagree": 1}, "on_each_pair's_order": {"agree": 0, "disagree": 0, "too_close_to_tell": 1}, "mean_difference": -0.2, "mean_absolute_difference_as_percent_of_the_mean_size": 235.3, "mean_absolute_difference_in_changes_between_members_as_percent_of_their_mean_size": 129.4}, "r²SCAN-D4 against ωB97M-V": {"on_each_member's_sign": {"agree": 1, "disagree": 1}, "on_each_pair's_order": {"agree": 0, "disagree": 1}, "mean_difference": -0.54, "mean_absolute_difference_as_percent_of_the_mean_size": 635.3, "mean_absolute_difference_in_changes_between_members_as_percent_of_their_mean_size": 211.8}, "LC-ωPBE-D3(BJ) against ωB97M-V": {"on_each_member's_sign": {"agree": 0, "disagree": 0, "too_close_to_tell": 2}, "on_each_pair's_order": {"agree": 0, "disagree": 0, "too_close_to_tell": 1}, "mean_difference": -0.045, "mean_absolute_difference_as_percent_of_the_mean_size": 111.8, "mean_absolute_difference_in_changes_between_members_as_percent_of_their_mean_size": 111.8}}}]}